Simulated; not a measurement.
{"formula": "VMo2", "space_group": "I4/mmm", "property": "optical response and colour of a metal", "method": {"name": "r²SCAN", "program": "dft", "known_error": "In our tests on 21 metals, its reflectance near 633 nm missed the measured one by 4 percentage points in the median, but by 19 to 28 in copper, TiN and AuAl₂, and in an earlier test by 38 in VN."}, "notes": ["The spectrum is that of independent particles, without local fields or spin–orbit coupling. The free electrons' damping isn't calculated, but taken as 0.1 eV. The transitions between bands are smeared by 0.1 eV, and their lifetimes, which would smooth peaks and dips, are left out.", "A reflectance is a flat surface's at normal incidence, and the colour is that of its mirror reflection in daylight. They and ε are means over polarisations. The film is free-standing and has that mean ε, and the sunlight is AM1.5G. The sphere is far smaller than the wavelength, and a value for a range is a mean over photon energy.", "The lowest plasmon is taken as the first energy at which ε₁ rises through zero with an ε₂ under 2, or under 5 if that zero is sharp. The strongest peak of energy loss can lie far higher. Over 8 eV ε₁ often grazes zero, so the plasmon can be many eV wide, and another zero could have counted. Its energy hasn't been tested against measurement."], "values": {"unscreened_plasma_energy_of_free_electrons_eV": 7.24, "least_unscreened_plasma_energy_over_polarisations_eV": 7.04, "polarisation_of_plasmon_and_onset": "none, as they are those of the mean ε", "lowest_plasmon_eV": 11.2, "interband_onset_eV": null, "reflectance_percent": {"450 nm": 59, "550 nm": 59, "633 nm": 58, "650 nm": 59}, "permittivity_at_633_nm": {"ε1": 0.5, "ε2": 28}, "interband_ε2": {"0.5 eV": 60, "0.75 eV": 38, "1 eV": 42, "1.25 eV": 39, "1.5 eV": 32, "2 eV": 27, "3 eV": 21, "5 eV": 19}, "colour_CIELAB": {"L*": 81, "a*": -2, "b*": 0, "C*": 2}, "sunlight_absorbed_by_an_opaque_piece_percent": 34, "daylight_through_a_10_nm_film_percent": 14, "width_of_hyperbolic_range_eV": 0.0, "absorption_of_a_small_sphere_in_water_um2_per_um3": {"400 to 700 nm": 9.9, "700 to 1350 nm": 3.8}, "mean_interband_ε2_from_800_to_2500_nm": 40}, "structure": {"cell": {"a": 3.092, "c": 9.264}, "sites": [["V", "2a", 0, 0, 0], ["Mo", "4e", 0, 0, 0.3344]], "relaxed_in": "r²SCAN", "starting_structure": "a calculated one from the Alexandria database"}, "ground_state": {"method": "r²SCAN", "program": "dft", "energy_above_hull_meV_per_atom": 0, "magnetic_order": "none"}, "notes_on_the_results": {"notes": ["The free electrons' plasma energy is 7.24 eV (7.3 across c and 7.0 along c). The mean ε₁ first rises through zero at 1.93 eV, but with an ε₂ of 28 that is too damped to count as a plasmon. The lowest zero that is sharp, or has little loss, is the plasmon at 11.20 eV.", "Up to 8 eV, the mean ε₂ of the transitions between bands has a local peak of 29 at 4.0 eV. It is already over 1 at 0.3 eV, the lowest energy that is looked at, so no onset is given. A clear window, in which it stays under 1 just above the plasmon, is looked for only where the plasmon lies under 5 eV.", "At 633 nm, by axis, ε is 0.80 + 27i across c and −0.10 + 29i along c.", "The absorption of a small sphere of it in water has no strong, clear peak between 0.5 and 5 eV, but rises to 24 μm² per μm³ by 5 eV. The sphere's plasmon needs ε₁ near −3.5 and a small ε₂.", "From 3.65 eV to 3.85 eV, ε₁ is negative for one polarisation and positive for another, and that is the widest of several such stretches. But to count as hyperbolic it has to be larger in size than ε₂ in both, and no such range is 0.05 eV wide. Within that stretch it comes nearest at 3.80 eV, where ε is 1.3 + 29i across c and −1.0 + 25i along c."]}, "run_times": {"this_property": ["r²SCAN single point with independent-particle optics (3 atoms, 1,600 k-points, 30 empty bands): 2.6 min on 4 vCPUs (AMD EPYC)."]}}